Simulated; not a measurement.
{"formula": "Pt6CuIn", "space_group": "P4/mmm", "property": "Bader charges", "method": {"name": "r²SCAN, with Bader's analysis of the density", "program": "our DFT code", "known_error": "In our tests on over 100 crystals, our DFT code's and VASP's mean charges of an element differed by 0.01 e in the median, and by about 0.3 e at most, in perchlorates, where our DFT code's match a calculation with all the electrons."}, "notes": ["Sites are numbered by element in the order of the structure's list, and are given only where an element's atoms differ by 0.05 e or more.", "A Bader charge is not an oxidation state: in a salt it's usually smaller, and in an alloy it also counts how the atoms share the space.", "Our own script averages the atoms' charges, and gives any maximum of the density on a bond between two like atoms of a non-metal or metalloid to those atoms.", "Electrons between the atoms, as in an electride, count as an atom's unless the density has a maximum there.", "The values leave out spin–orbit coupling."], "values": {"mean_charges_e": {"Pt": -0.28, "Cu": 0.51, "In": 1.17}, "charges_of_unlike_sites_e": {"Pt1": -0.15, "Pt2": -0.42, "Pt3": -0.28}, "mean_basin_volumes_Å3": {"Pt": 16.7, "Cu": 10.0, "In": 12.5}}, "structure": {"cell": {"a": 3.947, "c": 7.863}, "sites": [["Pt", "1a", 0, 0, 0], ["Pt", "1b", 0, 0, 0.5], ["Pt", "4i", 0, 0.5, 0.2394], ["Cu", "1c", 0.5, 0.5, 0], ["In", "1d", 0.5, 0.5, 0.5]], "relaxed_in": "r²SCAN", "starting_structure": "a calculated one from the Alexandria database"}, "ground_state": {"method": "r²SCAN", "program": "our DFT code", "energy_above_hull_meV_per_atom": 27, "magnetic_order": "none"}, "run_times": {"this_property": ["Our DFT code, r²SCAN single point with Bader charges (8 atoms, 810 k-points): 27 s on 4 vCPUs (AMD EPYC)."]}}